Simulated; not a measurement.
{"formula": "CsAu", "space_group": "Pm-3m", "property": "an insulator's optical gap, which is its quasiparticle gap less the exciton's binding", "method": {"name": "G₀W₀ with the Wannier–Mott model, starting from the crystal as relaxed in r²SCAN", "program": "dft", "as_run": ["Optical gap by G₀W₀, with the Wannier–Mott model in place of the Bethe–Salpeter equation, in the DFT code, from r²SCAN's states on its structure from r²SCAN. Spin–orbit coupling, phonons and the ions' screening are left out."], "by_quantity": ["optical gap: G₀W₀ and the Wannier–Mott model, for the lowest exciton, which may be dark or indirect; estimated for the indirect exciton, with the direct one at 3.03 eV, and with the binding by the Wannier–Mott model"], "in_general": "The lowest singlet exciton's binding energy is taken off G₀W₀'s gap from r²SCAN, which copper can make 1 eV too low. Spin–orbit coupling, phonons and the ions' screening are left out. The result missed 45 measured optical gaps above 3 eV by 0.4 eV on average, against HSE06's 0.8. It was 0.3 eV too high in d⁰ and f⁰ oxides under 5 eV, probably partly because our basis is incomplete, and averaged 0.3 too low above 5 eV. The DFT code calculates the quasiparticle levels and solves the equation. Our own scripts extrapolate both in k-points and basis, subtract the binding from the gap, and use the Wannier–Mott formula for an exciton that is too wide.", "caveats": ["No parameter was fitted to measurement, but r²SCAN is G₀W₀'s usual start here because it came nearest to measured gaps in tests, which may have included this crystal."]}, "notes": ["Optical gap by G₀W₀, with the Wannier–Mott model in place of the Bethe–Salpeter equation, in the DFT code, from r²SCAN's states on its structure from r²SCAN. Spin–orbit coupling, phonons and the ions' screening are left out."], "structure": {"cell": {"a": 4.274}, "sites": [["Cs", "1a", 0, 0, 0], ["Au", "1b", 0.5, 0.5, 0.5]], "relaxed_in": "r²SCAN", "starting_structure": "a measured one from the Crystallography Open Database"}, "values": {"optical_gap_by_G₀W₀_and_the_Wannier–Mott_model_in_eV": "2.37 (estimated for the indirect exciton, with the direct one at 3.03 eV, and with the binding by the Wannier–Mott model)", "energy_of_the_lowest_direct_exciton_by_G₀W₀_and_the_Wannier–Mott_model_in_eV": 3.03, "excess_of_the_least_direct_gap_over_the_band_gap_by_G₀W₀_before_the_exciton_in_eV": 0.67, "binding_energy_of_the_exciton_that_the_optical_gap_counts_in_eV": "0.06 (by the Wannier–Mott model)", "band_gap_by_G₀W₀_before_the_exciton_in_eV": 2.43, "is_found_to_have_a_dark_or_weak_lowest_exciton_with_no_bright_line_within_0.4_eV_(counted_as_no_if_its_brightness_isn't_calculated)": false}, "notes_on_the_results": {"notes": ["Band gap by G₀W₀: 2.43 eV, indirect, from R to X. The least direct gap is 3.09 eV, at R.", "The bands' curvature at r²SCAN's least direct gap suggests an exciton with a radius of 23 Å, too wide for the equation's k-meshes, so the equation wasn't tried. The Wannier–Mott model stands in, with r²SCAN's masses and an electronic permittivity of 5.11 by perturbation theory. It gives a binding energy of 0.06 eV. The exciton's brightness isn't calculated.", "Optical gap: 2.37 eV, with a numerical error of about 0.06 eV. That is an estimate of the indirect exciton's energy. Only the direct exciton is calculated, which lies at 3.03 eV, and the indirect one is taken to be bound as strongly. Light makes an indirect exciton only with a phonon, so absorption begins weakly."], "on_the_method": {"caveats": ["The bands' curvature at r²SCAN's least direct gap suggests an exciton with a radius of 23 Å, too wide for the equation's k-meshes, so the equation wasn't tried. The Wannier–Mott model stands in, with r²SCAN's masses and an electronic permittivity of 5.11 by perturbation theory. It gives a binding energy of 0.06 eV.", "Optical gap: 2.37 eV, with a numerical error of about 0.06 eV. That is an estimate of the indirect exciton's energy."], "uncertainty_of_the_calculation": {"optical gap": "0.06 eV"}}}, "run_times": {"this_calculation": ["G₀W₀@r²SCAN quasiparticle energies with their ground state, 6 runs (2 atoms): from 3 s (2×2×2 k-mesh, 191 bands, 100 eV screening cutoff) to 3.1 min (2×2×2 k-mesh, 1,433 bands, 400 eV screening cutoff) on 4 vCPUs (AMD EPYC), summing to 5.8 min.", "r²SCAN single point with band energies, 3 runs (2 atoms): from 1 s (500 k-points, bands at 1 k-point) to 2 s (500 k-points, bands at 53 k-points) on 4 vCPUs (AMD EPYC), summing to 5 s.", "r²SCAN DFPT permittivity and Born charges with their ground state (2 atoms, 250 k-points, 360-point k-mesh for the field's response in a reduced basis, 2,880-point k-mesh for the sum of the electric susceptibility): 34 s on 4 vCPUs (AMD EPYC).", "r²SCAN+SOC single point with band energies (2 atoms, 108 k-points, with a search for the band edges over many further k-points): 10 s on 4 vCPUs (AMD EPYC).", "Together these used 26 vCPU-minutes."]}}